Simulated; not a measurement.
{"material": "amorphous SiO₂/largely crystalline HfO₂ with an oxide layer of 75% In and 25% Ca", "family": "dipole layers between amorphous silica and largely crystalline hafnia", "design": {"dopant": "Ca", "codopant": "In", "share": 75}, "added_cations_1e14_per_cm2": {"Ca": 1.81, "In": 5.44}, "method": "Learned potentials made this structure. NEP89 quenched the two films, and PET-MAD relaxed them, and then, with every mass set to 25 u, melted the middle of the stack at 5000 K, held it at 3200 K for 4.5 ps, cooled it to 1400 K in 9 ps and then to 100 K, and relaxed it. r²SCAN at 500 eV (PAW, Γ point, dipole correction) then relaxed it for up to 12 steps, towards 0.12 eV/Å. Atoms tagged 0 stayed where the potentials put them, and those tagged 2 moved as one body. The undoped stacks' and crystalline oxides' values were calculated beforehand in the DFT code, with the same PAW files. A threshold shift is the vacuum step of a blank, which is the same stack with a layer of HfO₂, less this stack's.", "check_against_measurements": "This method missed its check: for six elements, differences between mean shifts were 0.32 V off, where 0.25 was allowed and predicting no change gives 0.44. That supports a large change's direction, and not its size. The other quantities are unchecked. No measured shift was compared for Ca. No measured shift was compared for In.", "limits": "There is no silicon channel, gate metal or fixed charge, and the layer was put at the interface by hand. The potentials have no explicit long-range electrostatics. PET-MAD's energies favour large dipoles more than r²SCAN's do, so it probably exaggerates differences between layers. The slab's free faces can set its gap. The melt's height is fixed by an assumed volume for each oxide, which the added thickness mostly repeats.", "note": "This is one small glass. Its step scatters from glass to glass by 0.6 to 1.2 V, depending on the layer, so only the mean of many is a prediction. A state's shares are as the DFT code divides it among the atoms, and another division would give other shares.", "zero_of_the_shifts": "The blank only adds HfO₂ to HfO₂, which should shift nothing, yet its vacuum step lies 0.26 ± 0.05 V from that of the stack with no layer, for an unknown cause. So the zero of these shifts is unsure by about that much, and those from the blank were mostly more negative than the measured ones.", "threshold_shift_of_all_cells_V": {"mean": -0.485, "standard_error": 0.079, "cells": 127, "mean_from_the_stack_with_no_layer": -0.219}, "r2SCAN": {"vacuum_step_hafnia_less_silica_eV": -2.199, "slab_gap_eV": 2.334, "highest_filled_state_shares": {"O": 0.94, "Si": 0.04, "Hf": 0.0, "In": 0.0, "Ca": 0.02}, "lowest_empty_state_shares": {"O": 0.52, "Si": 0.02, "Hf": 0.07, "In": 0.38, "Ca": 0.01}, "threshold_shift_V": 1.231, "largest_force_left_eV_per_angstrom": 0.078, "dopants": {"Ca": {"effective_coordination_number": 4.2, "oxygen_bond_angstrom": 2.282, "share_of_its_oxygens_on_Si": 0.62, "share_of_its_oxygens_on_Hf": 0.25}, "In": {"effective_coordination_number": 4.6, "oxygen_bond_angstrom": 2.122, "share_of_its_oxygens_on_Si": 0.38, "share_of_its_oxygens_on_Hf": 0.71}}, "Si_O_Si_bridges": 42, "oxygens_on_one_Si": 12, "O_O_bonds": 0}, "structure_from_the_learned_potentials": {"cell_angstrom": [10.5, 10.5, 29.0], "elements": "O O O Si O O Si O O Si Si Si O O Si Si O Si O Si O Si Si Si O O Si O Si O O O Si Si O O Si O O Si O O Si O O O O O O O O O O Si O Si Si O O Si O O O O O O O O Si O O O O Hf Hf O O O O O O O O Hf Hf O O Hf O O O Hf O O O O Hf Hf O O O O Hf O Hf O O O Hf O Hf Hf O O O O O Hf Hf Hf O O O Hf Hf O O Hf O Hf O O O Hf O Hf O O O O Hf O Hf O In Ca O Ca O O In In In In O O O O O O O In O", "tags": "0110111100111100010000100000110111010111101111010000110011100111100010102121122122212112121111111122221112222122121112211221221112222211211222111111111111111111111", "positions_angstrom": [[9.99, 1.163, 5.36], [6.424, 0.935, 10.952], [0.63, 9.037, 15.749], [6.334, 0.602, 7.15], [10.434, 8.441, 9.279], [9.728, 4.888, 11.669], [7.904, 4.03, 15.286], [0.46, 9.464, 11.523], [8.33, 4.993, 7.853], [7.31, 4.896, 9.117], [10.343, 1.723, 9.262], [4.179, 8.963, 9.734], [8.34, 9.646, 10.73], [0.278, 2.889, 10.267], [10.016, 8.405, 7.741], [2.273, 7.023, 6.97], [2.165, 5.665, 6.072], [8.644, 6.095, 11.484], [5.89, 4.426, 8.436], [10.462, 2.546, 6.149], [2.137, 4.033, 8.142], [7.879, 7.685, 5.927], [5.15, 4.055, 10.594], [8.198, 4.75, 6.236], [9.816, 9.944, 7.24], [5.176, 10.099, 6.598], [4.969, 8.501, 6.82], [7.59, 0.715, 6.132], [4.794, 1.114, 10.765], [7.978, 6.124, 9.982], [8.616, 7.689, 7.364], [9.446, 3.99, 14.914], [0.607, 4.046, 11.338], [9.372, 9.135, 11.916], [2.608, 6.528, 8.495], [6.816, 4.021, 10.448], [9.007, 10.452, 5.915], [3.703, 3.633, 14.521], [4.064, 5.07, 9.956], [7.622, 0.377, 9.985], [4.523, 2.623, 10.261], [3.49, 7.952, 6.376], [6.152, 5.155, 13.147], [9.285, 7.504, 11.87], [8.78, 1.467, 9.636], [2.282, 10.311, 14.151], [8.546, 9.016, 5.163], [1.347, 3.408, 12.625], [6.987, 0.029, 8.515], [0.841, 7.789, 7.019], [8.214, 6.169, 5.393], [1.482, 3.083, 5.789], [4.706, 8.511, 11.156], [2.16, 9.039, 15.169], [6.249, 7.796, 6.082], [5.566, 3.624, 7.037], [2.588, 5.138, 9.303], [7.425, 5.902, 12.564], [0.834, 0.459, 9.438], [2.477, 4.132, 6.557], [10.492, 2.224, 7.732], [6.771, 3.914, 14.077], [4.373, 0.103, 9.576], [2.507, 8.907, 9.702], [5.074, 4.479, 12.18], [5.664, 2.043, 7.35], [4.088, 3.887, 6.409], [4.992, 8.235, 8.409], [1.018, 9.444, 9.999], [6.736, 4.058, 5.989], [1.56, 5.111, 10.542], [9.41, 3.754, 5.806], [3.592, 0.318, 21.823], [0.578, 0.374, 19.899], [2.179, 5.575, 22.308], [6.028, 8.643, 15.748], [6.846, 9.036, 20.25], [8.8, 2.076, 23.788], [8.802, 9.072, 23.789], [4.709, 9.601, 18.774], [1.064, 0.326, 22.023], [6.315, 3.827, 22.023], [0.742, 9.076, 23.835], [5.741, 3.688, 19.869], [10.096, 0.325, 23.415], [1.81, 9.034, 20.254], [3.881, 7.14, 19.036], [2.18, 9.075, 22.308], [3.949, 0.958, 12.152], [8.801, 5.577, 23.79], [9.288, 0.621, 16.884], [0.28, 3.786, 19.66], [9.619, 3.764, 17.715], [7.548, 5.446, 16.046], [4.064, 4.177, 18.807], [1.63, 3.648, 18.067], [5.706, 7.397, 19.791], [0.528, 3.741, 16.13], [8.843, 7.32, 21.83], [3.55, 9.073, 23.781], [8.844, 0.32, 21.832], [0.741, 2.076, 23.836], [2.749, 5.62, 18.073], [6.752, 0.613, 17.987], [5.937, 6.796, 16.131], [6.316, 0.328, 22.022], [3.59, 3.822, 21.825], [1.062, 3.825, 22.02], [4.843, 7.325, 23.41], [1.639, 5.517, 20.004], [7.432, 9.076, 22.316], [2.178, 2.076, 22.307], [1.99, 0.398, 18.443], [5.989, 2.075, 23.836], [4.611, 1.88, 19.849], [9.398, 7.231, 17.961], [9.803, 1.906, 19.45], [4.843, 0.324, 23.408], [10.096, 3.824, 23.414], [2.844, 8.918, 18.485], [1.742, 2.207, 20.245], [1.065, 7.324, 22.022], [6.317, 7.327, 22.024], [3.123, 2.224, 18.544], [4.843, 3.825, 23.409], [5.99, 5.575, 23.837], [1.519, 7.366, 18.145], [8.235, 2.012, 18.0], [6.457, 5.594, 20.294], [7.43, 2.076, 22.314], [3.548, 2.073, 23.778], [3.55, 5.576, 23.78], [0.743, 5.574, 23.834], [10.096, 7.324, 23.414], [7.154, 2.03, 20.188], [0.175, 7.255, 19.652], [3.592, 7.321, 21.823], [7.028, 3.786, 18.401], [9.626, 5.477, 19.782], [8.841, 3.824, 21.832], [7.431, 5.576, 22.316], [5.99, 9.077, 23.836], [5.972, 0.338, 19.8], [1.25, 2.197, 15.26], [8.202, 5.525, 18.172], [4.478, 9.418, 13.149], [9.08, 9.822, 13.308], [10.34, 0.436, 14.637], [3.173, 9.238, 16.491], [7.414, 2.696, 16.102], [5.32, 2.585, 15.289], [5.17, 10.324, 16.556], [3.223, 5.704, 14.688], [9.635, 9.121, 17.206], [4.284, 1.799, 17.025], [4.168, 6.056, 16.622], [10.004, 9.294, 19.312], [5.353, 6.136, 14.18], [6.576, 6.987, 18.067], [1.714, 5.326, 16.141], [2.773, 7.734, 14.377], [2.639, 1.989, 13.545], [5.166, 0.674, 14.672]]}, "structure_after_r2SCAN": {"cell_angstrom": [10.5, 10.5, 29.0], "elements": "O O O Si O O Si O O Si Si Si O O Si Si O Si O Si O Si Si Si O O Si O Si O O O Si Si O O Si O O Si O O Si O O O O O O O O O O Si O Si Si O O Si O O O O O O O O Si O O O O Hf Hf O O O O O O O O Hf Hf O O Hf O O O Hf O O O O Hf Hf O O O O Hf O Hf O O O Hf O Hf Hf O O O O O Hf Hf Hf O O O Hf Hf O O Hf O Hf O O O Hf O Hf O O O O Hf O Hf O In Ca O Ca O O In In In In O O O O O O O In O", "tags": "0110111100111100010000100000110111010111101111010000110011100111100010102121122122212112121111111122221112222122121112211221221112222211211222111111111111111111111", "positions_angstrom": [[9.99, 1.163, 5.36], [6.448, 0.896, 10.952], [0.785, 8.189, 15.795], [6.334, 0.602, 7.15], [10.412, 8.411, 9.285], [9.739, 4.811, 11.636], [8.0, 3.328, 15.147], [0.433, 9.4, 11.539], [8.33, 4.993, 7.853], [7.31, 4.896, 9.117], [10.374, 1.707, 9.265], [4.158, 8.876, 9.714], [8.342, 9.602, 10.708], [0.387, 2.81, 10.329], [10.016, 8.405, 7.741], [2.273, 7.023, 6.97], [2.165, 5.665, 6.072], [8.628, 5.992, 11.503], [5.89, 4.426, 8.436], [10.462, 2.546, 6.149], [2.137, 4.033, 8.142], [7.879, 7.685, 5.927], [5.164, 3.935, 10.53], [8.198, 4.75, 6.236], [9.816, 9.944, 7.24], [5.176, 10.099, 6.598], [4.969, 8.501, 6.82], [7.59, 0.715, 6.132], [4.828, 1.017, 10.742], [7.928, 6.097, 10.022], [8.616, 7.689, 7.364], [9.558, 3.355, 14.84], [0.652, 4.078, 11.293], [9.33, 9.04, 11.899], [2.608, 6.528, 8.495], [6.839, 3.923, 10.395], [9.007, 10.452, 5.915], [3.946, 3.015, 14.456], [4.041, 4.975, 9.989], [7.649, 0.353, 9.973], [4.509, 2.507, 10.212], [3.49, 7.952, 6.376], [6.294, 4.699, 13.131], [9.238, 7.41, 11.875], [8.815, 1.45, 9.662], [2.398, 9.498, 14.227], [8.546, 9.016, 5.163], [1.531, 3.598, 12.585], [6.987, 0.029, 8.515], [0.841, 7.789, 7.019], [8.214, 6.169, 5.393], [1.482, 3.083, 5.789], [4.698, 8.316, 11.079], [2.296, 8.196, 15.162], [6.249, 7.796, 6.082], [5.566, 3.624, 7.037], [2.594, 5.133, 9.283], [7.479, 5.62, 12.603], [0.834, 0.418, 9.452], [2.477, 4.132, 6.557], [10.492, 2.224, 7.732], [6.931, 3.351, 13.885], [4.381, 0.007, 9.586], [2.486, 8.871, 9.725], [5.122, 4.208, 12.151], [5.664, 2.043, 7.35], [4.088, 3.887, 6.409], [4.992, 8.235, 8.409], [0.997, 9.399, 10.01], [6.736, 4.058, 5.989], [1.491, 5.172, 10.446], [9.41, 3.754, 5.806], [3.715, -0.585, 21.757], [0.734, -0.506, 19.802], [2.302, 4.671, 22.242], [6.534, 7.888, 16.047], [7.02, 8.144, 20.202], [8.923, 1.173, 23.721], [8.925, 8.169, 23.722], [4.857, 8.655, 18.825], [1.187, -0.578, 21.956], [6.438, 2.923, 21.957], [0.865, 8.172, 23.768], [5.885, 2.787, 19.791], [10.219, -0.579, 23.348], [1.911, 8.145, 20.181], [3.989, 6.239, 19.034], [2.303, 8.171, 22.242], [3.968, 0.807, 12.139], [8.924, 4.673, 23.724], [9.452, -0.188, 16.76], [0.44, 2.903, 19.557], [9.756, 2.918, 17.61], [7.641, 4.68, 16.015], [4.209, 3.265, 18.71], [1.764, 2.742, 17.935], [5.805, 6.526, 19.792], [0.638, 3.024, 16.013], [8.966, 6.416, 21.764], [3.673, 8.169, 23.715], [8.967, -0.583, 21.765], [0.864, 1.172, 23.769], [2.916, 4.74, 18.02], [6.899, -0.208, 17.916], [6.102, 6.048, 16.184], [6.439, -0.576, 21.956], [3.714, 2.919, 21.758], [1.186, 2.921, 21.954], [4.966, 6.421, 23.343], [1.792, 4.593, 19.935], [7.555, 8.172, 22.249], [2.301, 1.172, 22.241], [2.155, -0.493, 18.36], [6.112, 1.172, 23.77], [4.748, 0.959, 19.731], [9.523, 6.37, 17.89], [9.945, 1.021, 19.321], [4.966, -0.58, 23.342], [10.219, 2.921, 23.348], [3.003, 8.024, 18.414], [1.88, 1.32, 20.165], [1.188, 6.421, 21.955], [6.44, 6.423, 21.958], [3.279, 1.34, 18.428], [4.966, 2.921, 23.342], [6.113, 4.671, 23.77], [1.67, 6.478, 18.082], [8.402, 1.169, 17.837], [6.533, 4.682, 20.276], [7.553, 1.173, 22.248], [3.672, 1.17, 23.712], [3.673, 4.673, 23.713], [0.866, 4.67, 23.768], [10.219, 6.421, 23.347], [7.277, 1.151, 20.154], [0.308, 6.402, 19.54], [3.716, 6.417, 21.757], [7.171, 2.904, 18.334], [9.783, 4.593, 19.699], [8.964, 2.92, 21.765], [7.554, 4.672, 22.25], [6.113, 8.174, 23.769], [6.146, -0.554, 19.728], [1.353, 1.638, 14.865], [8.338, 4.651, 18.114], [4.314, 9.082, 13.041], [9.051, 9.637, 13.327], [10.672, -0.331, 14.598], [3.41, 8.322, 16.434], [7.512, 1.969, 15.925], [5.45, 1.759, 15.092], [5.385, 9.52, 16.441], [3.365, 5.026, 14.639], [9.654, 8.274, 17.093], [4.394, 0.922, 16.868], [4.288, 5.322, 16.608], [10.135, 8.444, 19.182], [5.505, 5.558, 14.26], [6.7, 6.046, 18.134], [1.856, 4.536, 16.094], [2.813, 6.936, 14.272], [2.623, 1.962, 13.214], [5.513, -0.17, 14.555]]}, "run_times": ["melt and quench of 2 cells with the learned potential PET-MAD, 64 runs (163 atoms): 2,152 to 5,158 s each on 4 vCPUs (AMD EPYC, Intel Xeon).", "r²SCAN relaxation, 127 runs (163 atoms): 127 to 1,056 s each on 16 vCPUs (AMD EPYC, Intel Xeon).", "HSE06 single point, 4 runs (163 atoms): 449 to 488 s each on 16 vCPUs (AMD EPYC)."]}